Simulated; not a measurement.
{"formula": "LiTaO2", "space_group": "P6_3/mmc", "property": "point defect", "of": {"defect": "Cl on O's site"}, "method": {"name": "DD-RSH-CAM supercell at one k-point, with the atoms held where r²SCAN left them after a search in PBEsol, and corrected for its size", "program": "VASP 6.6.1, with our DFT code for the band gap and the permittivities, and pydefect 0.10.1 for the correction", "known_error": "Seventeen donors' levels were 0.19 eV from measured ones on average, but the six deeper than 0.1 eV were 0.4 off and the worst 1.7."}, "notes": ["Charges from +1 to −3 were calculated, in a supercell of 96 atoms whose images lie 10.0 Å apart. There, at one mean-value k-point, away from Γ, VASP relaxed 20 defect structures with PBEsol, and then, with r²SCAN, the best at each charge that the defect held. A relaxation stops, often at its first step in the second functional, once it is predicted to gain under 4 meV more in the first or 8 meV in the second, and that gain is counted. One that runs out of steps may have up to 50 meV left. The size correction (after Kumagai and Oba) uses a static permittivity of 8.7 to 16.7 by axis.", "Only the nearest neighbours are listed, so longer bonds may be left out.", "The remaining notes are on the crystal's structure and ground state.", "The gap in r²SCAN is typically 20 to 30% too narrow, by our tests.", "With spin–orbit coupling a gap in r²SCAN is usually too narrow, so it needn't be nearer the real one than the gap without."], "caution": "Some of these results are doubtful; see the notes after them.", "structure": {"cell": {"a": 2.891, "c": 10.48}, "sites": [["Li", "2a", 0, 0, 0], ["Ta", "2c", "1/3", "2/3", 0.25], ["O", "4f", "1/3", "2/3", 0.6227]], "relaxed_in": "r²SCAN", "starting_structure": "a calculated one from the Alexandria database"}, "values": {"host_band_gap_eV": 2.96, "stable_charges": [1, 0, -1], "further_charges_may_be_stable": true, "transition_levels": [{"charges": "+1/0", "above_valence_band_eV": 2.18, "below_conduction_band_eV": 0.77}, {"charges": "0/-1", "above_valence_band_eV": 2.31, "below_conduction_band_eV": 0.64}]}, "ground_state": {"method": "r²SCAN", "program": "our DFT code", "energy_above_hull_meV_per_atom": 0, "magnetic_order": "none"}, "notes_on_the_results": {"notes": ["VASP then ran DD-RSH-CAM on six of the defect's structures and on the perfect cell, with the atoms held. Those are the states that were stable in r²SCAN or might become so, and the hybrid hasn't tested any other charge. The valence-band top is the perfect cell's highest level, moved by r²SCAN's step from its k-point to the true top, and the gap of 3.0 eV is DD-RSH-CAM's by our DFT code. These values leave out spin–orbit coupling, which narrows the ground state's gap by 0.22 eV. DD-RSH-CAM's share of exact exchange falls from 100% at short range to 14% at long range, which is the inverse of the crystal's electronic permittivity, and is half way between at 0.3 Å. Where a band edge is made of d levels whose shell isn't full, DD-RSH-CAM's gap can be far too wide: by 1 to 3 eV in the monoxides from MnO to NiO (Liu et al., 2020, J. Phys.: Condens. Matter 32, 015502). In our tests it is 0.7 eV too wide in TiO₂, whose shell is empty, and in LiCoO₂, whose cobalt has no moment, it is 6.5 eV where HSE06 gives 4.2.", "The study in r²SCAN has these doubts. At a charge of 0 the electron is loosely trapped. In our tests such ones came out up to 1.1 eV deeper than in HSE06, so that charge's energy and levels aren't settled. A charge more negative than −1 would be unusual for this defect, and isn't counted. Its last electrons may be trapped on the host's atoms beside it. That charge may be the lowest in mid-gap, so the energy there isn't settled. Whether a charge more negative than −1 is stable isn't known, since that turns on an energy that this method can't give. The hybrid ran only on its structures, so a level beside a charge of −2 isn't settled here either.", "As the Fermi level rises through the gap, the defect's charge goes from +1 to 0, then −1. (+1/0) lies 2.18 eV above the valence-band top and 0.77 eV below the conduction-band bottom. (0/−1) lies 2.31 eV above the valence-band top and 0.64 eV below the conduction-band bottom.", "Counting from the valence-band top, the study from r²SCAN's energies, in HSE06's gap of 2.7 eV, has (+1/0) at 1.86 eV; (0/−1) unsettled at 2.21 eV; (−1/−2) at 2.65 eV. That puts (+1/0) 0.83 eV and (−1/−2) 0.05 eV below HSE06's conduction-band bottom. That study's energy at a charge of 0 isn't plain r²SCAN's, whose self-interaction tends to spread a carrier. The trapped electron's energy is taken from its orbital, as calculated in the same structure without that carrier. Not all of that study's levels are settled.", "At a charge of +1, it has 3 Li at 2.24 Å and 3 Ta at 2.45 Å, where O had 3 Li at 2.11 Å and 3 Ta at 2.14 Å, and lies 0.3 Å off the site. At a charge of 0, with one unpaired electron and 40% of the atoms' spin on one Ta, it has 3 Li at 2.22 Å and 3 Ta at 2.45 to 2.53 Å, where O had 3 Li at 2.11 Å and 3 Ta at 2.14 Å, and lies 0.4 Å off the site. At a charge of −1, it has 3 Li at 2.09 to 2.23 Å and 2 Ta at 2.48 Å, where O had 3 Li at 2.11 Å and 3 Ta at 2.14 Å (of which 1 Ta is now 2.91 Å away), and lies 0.7 Å off the site.", "With self-interaction taken out, the study in r²SCAN traps an electron 0.83 eV from the conduction-band bottom, at a charge of 0. Methods can differ by half an eV or more on such a carrier, even on one structure.", "In r²SCAN another spin lay about as low at a charge of −1. The hybrid wasn't run with that spin, so such a charge may be more stable than it seems here.", "The charge 0 is stable by only 0.06 eV, which is within this method's error, so it may not be stable at all."]}, "run_times": {"this_property": ["Our DFT code, r²SCAN DFPT permittivity and Born charges with their ground state (8 atoms, 243 k-points, further k-points of its own for the field's response): 13 s on 4 vCPUs (AMD EPYC).", "Our DFT code, RPA@r²SCAN dielectric matrix at one q-point with its ground state (8 atoms, 9 k-points, 681 empty bands, 150 eV screening cutoff): 6 s on 4 vCPUs (AMD EPYC).", "Our DFT code, DD-RSH-CAM single point (8 atoms, 192 k-points): 13 s on 16 vCPUs (AMD EPYC).", "Our DFT code, DD-RSH-CAM's screened stand-in single point with band energies (8 atoms, 192 k-points, bands at 3 k-points): 29 s on 16 vCPUs (AMD EPYC).", "Our DFT code, r²SCAN single point (8 atoms, 192 k-points): 3 s on 4 vCPUs (Intel Xeon 6975P-C).", "Our DFT code, HSE06 single point with band energies (8 atoms, 192 k-points, bands at 3 k-points): 24 s on 16 vCPUs (AMD EPYC).", "Our DFT code, r²SCAN single point with band energies (8 atoms, 300 k-points, bands at 4 k-points): 6 s on 4 vCPUs (AMD EPYC).", "Our DFT code, r²SCAN DFPT Γ-point phonons, permittivity and Born charges with their ground state (8 atoms, 243 k-points, further k-points of its own for the field's response): 12 s on 16 vCPUs (AMD EPYC).", "pydefect, finite-size charge corrections, 38 runs: 2 to 6 s each on 4 vCPUs, summing to 1.7 min.", "Its runs, timed or not, include those on the perfect crystal, and the semilocal search for the defect's structures."]}}